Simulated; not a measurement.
{"formula": "Sr2AcBiO6", "space_group": "P2_1/c", "property": "effective masses", "method": {"name": "r²SCAN without spin–orbit coupling or phonons, as the bare bands' conductivity masses, averaged over each edge's carriers at 300 K", "program": "The DFT code and BoltzTraP2 26.3.1", "known_error": "In our tests against HSE06 with spin–orbit coupling, r²SCAN's mean masses were 8% off for the electrons of 12 semiconductors and 13% off for the holes of nine, which were mostly too light."}, "notes": ["A carrier's mass is the harmonic mean over directions.", "The distance to the next band is the least at one k-point, among the states within 0.1 eV of the edge.", "Spin–orbit coupling on its heavy atoms can change the masses markedly.", "Coordinates of k are in the reciprocal axes of the conventional cell.", "The remaining notes are on the crystal's structure and ground state.", "The gap in r²SCAN is typically 20 to 30% too narrow, by our tests."], "values": {"electron_mass_mₑ": 0.66, "electron_masses_by_direction_mₑ": {"along b": 0.63, "at 15° from c": 0.64, "at 15° from the normal to the bc plane": 0.72}, "electron_density_of_states_mass_mₑ": 0.64, "effective_density_of_conduction_states_at_300_K_per_cm3": 1.3e+19, "conduction_bottom_at": "Γ", "distance_to_the_next_conduction_band_eV": 0.13, "hole_mass_mₑ": 1.9, "hole_masses_by_direction_mₑ": {"at 5° from the normal to the ab plane": 0.93, "at 5° from a": 3.8, "along b": 3.9}, "hole_density_of_states_mass_mₑ": 2.3, "effective_density_of_valence_states_at_300_K_per_cm3": 8.9e+19, "valence_top_at": "zone-boundary point k = (0.5, 0, 0)", "distance_to_the_next_valence_band_eV": 0.0}, "structure": {"cell": {"a": 6.029, "b": 6.278, "c": 10.549, "beta": 124.57}, "sites": [["Sr", "4e", 0.239, 0.0497, 0.7542], ["Bi", "2a", 0, 0, 0], ["Ac", "2d", 0.5, 0, 0.5], ["O", "4e", 0.1045, 0.2218, 0.4291], ["O", "4e", 0.2315, 0.6814, 0.4475], ["O", "4e", 0.3429, 0.0581, 0.2273]], "relaxed_in": "r²SCAN", "starting_structure": "a calculated one from the Alexandria database"}, "ground_state": {"method": "r²SCAN", "program": "dft", "energy_above_hull_meV_per_atom": 10, "magnetic_order": "none"}, "run_times": {"this_property": ["r²SCAN single point with band energies, 5 runs (20 atoms, 36 k-points): from 18 s (bands at 55 k-points) to 64 s (bands at 320 k-points) on 16 vCPUs (Intel Xeon), summing to 3.7 min.", "BoltzTraP2, band interpolation and Boltzmann transport (20 atoms, 8 bands, 571 irreducible k-points): 5 s on 4 vCPUs (Intel Xeon).", "Together these used 60 vCPU-minutes."]}}